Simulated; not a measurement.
{"formula": "YMg7", "space_group": "Fm-3m", "property": "Bader charges", "method": {"name": "r²SCAN, with Bader's analysis of the density", "program": "our DFT code", "known_error": "In our tests on over 100 crystals, our DFT code's and VASP's mean charges of an element differed by 0.01 e in the median, and by about 0.3 e at most, in perchlorates, where our DFT code's match a calculation with all the electrons."}, "notes": ["Sites are numbered by element in the order of the structure's list, and are given only where an element's atoms differ by 0.05 e or more.", "A Bader charge is not an oxidation state: in a salt it's usually smaller, and in an alloy it also counts how the atoms share the space.", "Our own script averages the atoms' charges, and gives any maximum of the density on a bond between two like atoms of a non-metal or metalloid to those atoms.", "Electrons between the atoms, as in an electride, count as an atom's unless the density has a maximum there.", "The remaining notes are on the crystal's structure and ground state.", "r²SCAN can give a metal moments that are too large, or that the real one lacks, and can choose the wrong order."], "caution": "The crystal's structure or ground state is in some doubt; see the notes after the results.", "values": {"mean_charges_e": {"Y": 0.23, "Mg": -0.03}, "charges_of_unlike_sites_e": {"Mg1": 0.53, "Mg2": -0.13}, "mean_basin_volumes_Å3": {"Y": 29.4, "Mg": 23.8}}, "structure": {"cell": {"a": 9.222}, "sites": [["Y", "4a", 0, 0, 0], ["Mg", "4b", 0.5, 0.5, 0.5], ["Mg", "24d", 0, 0.25, 0.25]], "relaxed_in": "r²SCAN", "starting_structure": "a calculated one from the Alexandria database"}, "ground_state": {"method": "r²SCAN", "program": "our DFT code", "energy_above_hull_meV_per_atom": 78, "magnetic_order": "ferromagnetic"}, "notes_on_the_results": {"notes": ["The remaining notes are on the crystal's structure and ground state.", "Another structure of this formula, one from Alexandria in space group I4/mmm, lies 66 meV per atom below the crystal."]}, "run_times": {"this_property": ["Our DFT code, r²SCAN single point with Bader charges, 2 runs (8 atoms, 8×8×8 k-mesh, spin-polarised): 35 to 93 s each on 4 vCPUs (Intel Xeon)."]}}